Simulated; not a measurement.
{"property": "hyperfine couplings of a paramagnetic defect, as ESR and ENDOR would see them", "host": "3C-SiC", "formula": "SiC", "defect": "B on a site of C next to B on a site of C", "symbol": "B_C–B_C", "charge": 1, "spin_S": "1/2", "method": "Every coupling is calculated by DFT, and not measured, in the plane-wave PAW program VASP 6.6.1 (a patched build), with the tensors as in Szász, Hornos, Marsman and Gali (Phys. Rev. B 88, 075202). Each is under its method's name: the screened hybrid HSE06; DD-PBE0, an unscreened hybrid with a share of 1/ε∞ = 0.153 of exact exchange (with ε∞ from r²SCAN in our DFT code); the meta-GGA r²SCAN; or the GGA PBEsol. With less exact exchange a trapped carrier tends to spread further. The cell has 216 sites, on r²SCAN's lattice from our DFT code, with the Γ point alone, a cutoff of 400 eV and the PAW files B, C and Si_GW. The starting structure and the spin came from an earlier search over sites, shapes and spins, in r²SCAN and HSE06 in our DFT code. HSE06 relaxed it at that spin, aiming at forces under 0.05 eV/Å. Each method was then made self-consistent at that one structure and spin, from HSE06's orbitals. The contact term includes VASP's perturbative term for the core's polarisation at B and C, which VASP finds with a GGA's potential in every method. It leaves out the frozen core's polarisation at Si. The calculation is scalar-relativistic, with no spin–orbit coupling, and so has no g shift and no orbital term. It has no vibrations either. Nuclear spins, moments and abundances are from EasySpin's table, after Stone (IAEA INDC(NDS)-0658 and 0650).", "lab_check": "For nuclei other than transition-metal guests' own, the method passed its check against 73 measured couplings of 45 centres: HSE06's median error in a coupling's size was 7%, with 65 within 30%. DD-PBE0's was 7%, r²SCAN's 10% and PBEsol's 19%. HSE06's median error in 16 measured quadrupole couplings' sizes was 8%, and 58 of 71 centres had the point group of their source's model. Signs weren't checked, and many of the measured values were read from abstracts or from others' tables. Another 8 measured centres have no finished calculation.", "known_error": "In tests in HSE06 on a few centres, the largest coupling of the atom with the most spin changed by up to 7% in a cell twice as large (5 centres, in SiC, AlN, Si₃N₄ and HfO₂), by up to 3% with a higher cutoff and finer grids (9 centres), and by under 1% when relaxed further (10). In the first two of those tests, weaker couplings changed by up to 11% and 6%. All of those were at the Γ point. For five more centres in smaller cells of InGaZnO₄, In₂O₃ and ZnO, three of them at a mean-value point, the higher cutoff and finer grids changed none by over 4%. In narrower gaps the spin reaches further, and the errors are larger: for Se⁺ in Si, in PBEsol, 512 sites on a mesh changed the nearest Si's coupling by about 20%, and a weaker one by over a factor of two. Each PAW file was tested on a few small radicals or free ions, against all-electron X2C in PySCF in the same functional, with the coupling's operator by our own code. Each isotope below has VASP's error in a for the worst test with s-like spin, and for the worst with pure p or d spin, whose a comes from polarisation alone, where there was such a test. Those errors are percentages of the all-electron HSE06 value, and a positive one lies on the side away from zero. With p or d spin, much of r²SCAN's and PBEsol's difference from HSE06 in a is this error in the core's treatment, so b and the atoms' spins compare the functionals more fairly. The field gradients weren't tested in that way. Quadrupole couplings of B, Zn, Ga, Ge and In may be somewhat off. Searching 61 defects again, with three times the random moves, found a lower state at 7 of their 183 stable charges (4%).", "definitions": "Couplings are for H = S·A·I, with the state's whole spin S, and include the sign of the isotope's magnetic moment. The isotropic part a is the contact term. The axial part b is half of the dipolar principal value of largest size, so an axial tensor has a + 2b along its axis and a − b across it. At g = 2, 28.0 MHz splits a line by 1 mT. Vzz is the electric field gradient's principal value of largest size, and η is |Vxx − Vyy|/|Vzz|. In the methods other than HSE06, b and Vzz are from the principal values whose axes lie nearest to HSE06's. An atom's spin is the net spin, in electrons, of all the space that is nearer to it than to any other atom, so a vacancy's is shared among its neighbours. The parts by angular momentum are those within its PAW sphere, which misses much of a diffuse orbital and can take in some of a neighbour's. Places are in Å from the defect's middle. They and the axes are in the Cartesian frame of the primitive cell below. A small v is a vacancy.", "notes": ["In HSE06 16% of the net spin lies on the half of the cell's atoms that are furthest from the defect and from its main spins, so its couplings probably depend on the cell's size.", "No mesh was run in this host to show the one k-point's error. In most centres in 4H-SiC a mesh moves some shell's coupling by over a tenth in PBEsol, so some here are probably as rough."], "structure_in_HSE06": {"in_words": "One B lies on a 4-fold site of C, with 4 Si at 1.94 to 2.14 Å. One B lies on a 4-fold site of C, with 4 Si at 1.94 to 2.14 Å. Those two atoms are 2.67 Å apart.", "atoms_as_element_x_y_z_spin": ["B 0.95 0.00 -0.95 0.12", "B -0.95 0.00 0.95 0.12", "Si 0.07 -1.05 2.22 0.00", "Si 2.22 -1.05 0.07 0.00", "Si -2.25 -1.04 -0.08 0.02", "Si -0.08 -1.04 -2.25 0.02", "Si -0.01 1.45 -0.02 -0.01", "Si -2.18 1.26 2.15 0.03", "Si 2.15 1.26 -2.18 0.03"]}, "spin_on_all_atoms_by_element": {"HSE06": {"B": 0.24, "C": 0.63, "Si": 0.13}, "DD-PBE0": {"B": 0.22, "C": 0.64, "Si": 0.14}, "r²SCAN": {"B": 0.2, "C": 0.68, "Si": 0.12}, "PBEsol": {"B": 0.17, "C": 0.67, "Si": 0.16}}, "isotopes": {"¹¹B": {"I": "3/2", "γ/2π_MHz/T": 13.663, "Q_barn": 0.04059, "natural_abundance_percent": 80.1, "tests_on_radicals": {"with s-like spin": {"all_electron_a_in_HSE06_MHz": 375, "VASP's_error_percent": {"HSE06": 1, "r²SCAN": 2, "PBEsol": 4}}, "with pure p spin": {"all_electron_a_in_HSE06_MHz": -22.0, "VASP's_error_percent": {"HSE06": 99, "r²SCAN": -81, "PBEsol": 5}}, "VASP's_error_in_b_in_HSE06_percent": 2}}, "¹³C": {"I": "1/2", "γ/2π_MHz/T": 10.708, "natural_abundance_percent": 1.07, "tests_on_radicals": {"with s-like spin": {"all_electron_a_in_HSE06_MHz": 288, "VASP's_error_percent": {"HSE06": 1, "r²SCAN": 9, "PBEsol": 5}}, "with pure p spin": {"all_electron_a_in_HSE06_MHz": 83.2, "VASP's_error_percent": {"HSE06": 5, "r²SCAN": 40, "PBEsol": 19}}, "VASP's_error_in_b_in_HSE06_percent": 3}}, "²⁹Si": {"I": "1/2", "γ/2π_MHz/T": -8.465, "natural_abundance_percent": 4.6832, "tests_on_radicals": {"with s-like spin": {"all_electron_a_in_HSE06_MHz": -416, "VASP's_error_percent": {"HSE06": 1, "r²SCAN": -5, "PBEsol": 2}}, "with pure p spin": {"all_electron_a_in_HSE06_MHz": -145, "VASP's_error_percent": {"HSE06": 3, "r²SCAN": -15, "PBEsol": 8}}, "VASP's_error_in_b_in_HSE06_percent": -1}}}, "about_the_shells": "No symmetry was imposed on the runs. The approximate point group has those of the crystal's operations that keep the nearby atoms within 0.07 Å (0.2 Å in a flexible network, if its bonds match), and the main spins and their couplings within 15%, in HSE06 or on a mesh if one was run. Spins and tensors are averaged over it, since the supercell and its k-point often have less symmetry than the defect. Where they split like nuclei by more than that, the group found is too low. A shell is the nuclei of one element that lie about as far from the defect's middle and whose principal values match within about 5% of the largest, by symmetry or by chance. Its values are their mean, and its place, neighbours and axis are those of one of them. Only the defect's own atoms, those with the most spin and the most strongly coupled are given, and none that lies nearly as close to the defect's image in the next cell. The values are for one frozen structure, whose spin can be gathered on fewer atoms than ESR finds. A real centre that hops or tunnels between like distortions shows their average, and one on another of the host's sites may differ.", "approximate_point_group": "Cs", "shells": [{"nucleus": "¹¹B", "count": 2, "role": "the defect's own and the one with the most spin in HSE06", "place_Å": "0.95 0.00 -0.95", "neighbours": "4 Si at 1.94 to 2.14 Å", "spin_on_each_atom": {"HSE06": 0.119, "DD-PBE0": 0.109, "r²SCAN": 0.102, "PBEsol": 0.087}, "spin_in_its_sphere_in_HSE06": {"s": 0.004, "p": 0.069}, "isotropic_a_MHz": {"DD-PBE0": 7.83, "r²SCAN": 16.9, "PBEsol": 8.0}, "core's_part_of_a_in_HSE06_MHz": -11.4, "axial_b_MHz": {"HSE06": 9.84, "DD-PBE0": 8.62, "r²SCAN": 8.08, "PBEsol": 6.19}, "principal_values_in_HSE06_MHz": [27.4, -3.33, -0.94], "axis_of_b_in_HSE06": "0.50 0.87 -0.02", "quadrupole_coupling_eQVzz/h_MHz": {"r²SCAN": 2.76, "PBEsol": 2.58}, "η_in_HSE06": 0.55}, {"nucleus": "¹³C", "count": 1, "place_Å": "-1.12 -2.14 -1.12", "from_the_nearest_atom_with_the_most_spin_Å": 2.97, "neighbours": "4 Si at 1.89 to 1.90 Å", "spin_on_each_atom": {"HSE06": 0.118, "DD-PBE0": 0.106, "r²SCAN": 0.098, "PBEsol": 0.082}, "spin_in_its_sphere_in_HSE06": {"s": 0.005, "p": 0.072}, "isotropic_a_MHz": {"DD-PBE0": 17.9, "r²SCAN": 24.7}, "core's_part_of_a_in_HSE06_MHz": -14.7, "axial_b_MHz": {"HSE06": 12.1, "DD-PBE0": 11.0, "r²SCAN": 10.2, "PBEsol": 8.5}, "principal_values_in_HSE06_MHz": [45.8, 10.3, 8.72], "axis_of_b_in_HSE06": "0.34 0.88 0.34"}, {"nucleus": "²⁹Si", "count": 1, "place_Å": "-0.01 1.45 -0.02", "from_the_nearest_atom_with_the_most_spin_Å": 1.98, "neighbours": "2 C at 1.83 to 1.84 Å and 2 B at 1.98 Å", "spin_on_each_atom": {"HSE06": -0.006, "DD-PBE0": 0.001, "r²SCAN": 0.001, "PBEsol": 0.011}, "spin_in_its_sphere_in_HSE06": {"s": -0.002, "p": -0.009, "d": 0.006}, "isotropic_a_MHz": {"DD-PBE0": 9.81, "r²SCAN": 7.5}, "axial_b_MHz": {"HSE06": 3.86, "r²SCAN": 2.44, "PBEsol": 1.25}, "principal_values_in_HSE06_MHz": [20.9, 11.8, 6.87], "axis_of_b_in_HSE06": "-0.71 0.00 0.71"}, {"nucleus": "²⁹Si", "count": 2, "place_Å": "-2.25 -1.04 -0.08", "from_the_nearest_atom_with_the_most_spin_Å": 1.96, "neighbours": "3 C at 1.88 to 1.89 Å and 1 B at 1.96 Å", "spin_on_each_atom": {"HSE06": 0.016, "DD-PBE0": 0.016, "r²SCAN": 0.013, "PBEsol": 0.015}, "spin_in_its_sphere_in_HSE06": {"s": -0.001, "p": 0.01, "d": 0.007}, "isotropic_a_MHz": {"DD-PBE0": 10.5, "r²SCAN": 9.44}, "axial_b_MHz": {"HSE06": -4.42, "DD-PBE0": -4.02, "r²SCAN": -3.57, "PBEsol": -3.16}, "principal_values_in_HSE06_MHz": [17.7, 17.1, 4.12], "axis_of_b_in_HSE06": "0.46 0.70 0.55"}, {"nucleus": "²⁹Si", "count": 2, "place_Å": "-2.18 1.26 2.15", "from_the_nearest_atom_with_the_most_spin_Å": 2.14, "neighbours": "3 C at 1.86 to 1.90 Å and 1 B at 2.14 Å", "spin_on_each_atom": {"HSE06": 0.029, "DD-PBE0": 0.024, "r²SCAN": 0.021, "PBEsol": 0.017}, "spin_in_its_sphere_in_HSE06": {"s": 0.001, "p": 0.015, "d": 0.004}, "isotropic_a_MHz": {"DD-PBE0": -2.64, "r²SCAN": -4.69}, "axial_b_MHz": {"HSE06": -5.71, "DD-PBE0": -4.72, "r²SCAN": -4.07, "PBEsol": -3.03}, "principal_values_in_HSE06_MHz": [-14.3, 3.14, 2.51], "axis_of_b_in_HSE06": "-0.51 0.64 0.57"}, {"nucleus": "¹³C", "count": 1, "place_Å": "1.12 2.36 1.12", "from_the_nearest_atom_with_the_most_spin_Å": 3.14, "neighbours": "4 Si at 1.84 to 1.91 Å", "spin_on_each_atom": {"HSE06": 0.036, "DD-PBE0": 0.036, "r²SCAN": 0.036, "PBEsol": 0.034}, "spin_in_its_sphere_in_HSE06": {"s": 0.001, "p": 0.023}, "isotropic_a_MHz": {"DD-PBE0": 3.52, "r²SCAN": 6.59}, "axial_b_MHz": {"HSE06": 4.53, "DD-PBE0": 4.41, "r²SCAN": 4.34, "PBEsol": 3.85}, "principal_values_in_HSE06_MHz": [13.3, -0.65, 0.06], "axis_of_b_in_HSE06": "0.47 0.75 0.47"}, {"nucleus": "¹³C", "count": 1, "place_Å": "1.13 -2.17 1.13", "from_the_nearest_atom_with_the_most_spin_Å": 3.01, "neighbours": "4 Si at 1.85 to 1.89 Å", "spin_on_each_atom": {"HSE06": 0.036, "DD-PBE0": 0.035, "r²SCAN": 0.034, "PBEsol": 0.029}, "spin_in_its_sphere_in_HSE06": {"s": 0.001, "p": 0.023}, "isotropic_a_MHz": {"DD-PBE0": 4.41, "r²SCAN": 6.89}, "core's_part_of_a_in_HSE06_MHz": -4.63, "axial_b_MHz": {"HSE06": 3.78, "DD-PBE0": 3.67, "r²SCAN": 3.54, "PBEsol": 3.16}, "principal_values_in_HSE06_MHz": [12.9, 1.76, 1.25], "axis_of_b_in_HSE06": "-0.10 0.99 -0.10"}, {"nucleus": "²⁹Si", "count": 2, "place_Å": "0.07 -1.05 2.22", "from_the_nearest_atom_with_the_most_spin_Å": 1.94, "neighbours": "3 C at 1.88 to 1.89 Å and 1 B at 1.94 Å", "spin_on_each_atom": {"HSE06": 0.001, "DD-PBE0": 0.002, "r²SCAN": 0.001, "PBEsol": 0.003}, "spin_in_its_sphere_in_HSE06": {"s": -0.001, "p": -0.001, "d": 0.003}, "isotropic_a_MHz": {"DD-PBE0": 8.46, "r²SCAN": 9.17}, "axial_b_MHz": {"HSE06": -0.34, "DD-PBE0": -0.38, "r²SCAN": -0.38, "PBEsol": -0.38}, "principal_values_in_HSE06_MHz": [10.1, 9.91, 8.99], "axis_of_b_in_HSE06": "-0.24 0.95 -0.20"}], "agreement_between_methods": {"about": "Each is against HSE06. The overlap is 1 − Σ|s − s′|/Σ(|s| + |s′|) over all atoms, and is 1 where their spins are the same. The counts and the mean are over the shells above that have a principal value of 5 MHz or more in HSE06, and the mean is of the changes' sizes, in the principal value whose axis lies nearest to that of HSE06's largest.", "DD-PBE0": {"overlap_of_the_atoms'_spins": 0.95, "shells_with_the_same_sign_of_a": "8 of 8", "same_strongest_shell": true}, "r²SCAN": {"overlap_of_the_atoms'_spins": 0.9, "shells_with_the_same_sign_of_a": "8 of 8", "same_strongest_shell": true, "mean_change_in_the_largest_principal_value_percent": 16}, "PBEsol": {"overlap_of_the_atoms'_spins": 0.83, "shells_with_the_same_sign_of_a": "8 of 8", "same_strongest_shell": true, "mean_change_in_the_largest_principal_value_percent": 39}}, "host_crystal": {"space_group": "F-43m", "primitive_cell_Å": ["2.1783 -2.1783 0.0000", "-2.1783 0.0000 -2.1783", "2.1783 2.1783 0.0000"], "supercell_matrix": [[-3, 0, 3], [-3, 0, -3], [-3, -6, -3]], "nearest_image_Å": 13.1}, "run_times": ["a rough start in PBEsol or PBEsol+U, an HSE06 relaxation, and the couplings in HSE06 and then in the three other methods, in VASP (216 atoms): 5,530 s on 16 vCPUs (Intel Xeon)."]}